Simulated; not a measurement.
{"formula": "YScGeO5", "space_group": "C2/c", "property": "electric field gradients and quadrupole couplings", "method": {"name": "r²SCAN", "program": "dft", "known_error": "In our tests on 74 crystals, 83 quadrupole couplings of various elements lay typically 10% from the measured ones, and within 25% four times in five, though small ones can be far off."}, "notes": ["The gradients are for atoms at rest. Vzz is the tensor's principal value of largest size. A coupling is the size of eQVzz/h, for the isotope's tabulated quadrupole moment Q (Stone, IAEA, INDC(NDS)-0833, 2021). A site's number counts its element's sites in the structure's order.", "The remaining notes are on the crystal's structure and ground state.", "The gap in r²SCAN is typically 20 to 30% too narrow, by our tests."], "values": {"sites": {"Y": {"Vzz_1e21_V_per_m2": 19.1, "asymmetry": 0.75}, "Sc": {"Vzz_1e21_V_per_m2": -7.94, "asymmetry": 0.41, "Vzz_axis": "towards a neighbouring O", "isotope": "45Sc", "quadrupole_coupling_size_MHz": 42.2, "highest_NQR_line_MHz": 8.89}, "Ge": {"Vzz_1e21_V_per_m2": 3.08, "asymmetry": 0.57, "isotope": "73Ge", "quadrupole_coupling_size_MHz": 14.6, "highest_NQR_line_MHz": 2.37}, "O1": {"Vzz_1e21_V_per_m2": -1.65, "asymmetry": 0.12, "isotope": "17O", "quadrupole_coupling_size_MHz": 1.02, "highest_NQR_line_MHz": 0.306}, "O2": {"Vzz_1e21_V_per_m2": 7.74, "asymmetry": 0.34, "isotope": "17O", "quadrupole_coupling_size_MHz": 4.79, "highest_NQR_line_MHz": 1.41}, "O3": {"Vzz_1e21_V_per_m2": 7.39, "asymmetry": 0.22, "isotope": "17O", "quadrupole_coupling_size_MHz": 4.57, "highest_NQR_line_MHz": 1.36}}}, "structure": {"cell": {"a": 6.731, "b": 9.06, "c": 7.179, "beta": 112.46}, "sites": [["Y", "4e", 0, 0.3275, 0.25], ["Sc", "4a", 0, 0, 0], ["Ge", "4e", 0, 0.6734, 0.25], ["O", "4e", 0, 0.0949, 0.25], ["O", "8f", 0.1213, 0.2156, 0.6225], ["O", "8f", 0.1705, 0.4493, 0.9287]], "relaxed_in": "r²SCAN", "starting_structure": "a calculated one from the Alexandria database"}, "ground_state": {"method": "r²SCAN", "program": "dft", "energy_above_hull_meV_per_atom": 69, "magnetic_order": "none"}, "run_times": {"this_property": ["r²SCAN single point with electric field gradients (16 atoms, 192 k-points): 8 s on 16 vCPUs (AMD EPYC)."]}}